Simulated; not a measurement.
{"formula": "Ba2InSbO6", "space_group": "Fm-3m", "property": "point defect", "of": {"defect": "interstitial H"}, "method": {"name": "HSE06 supercell at one k-point, with the atoms held where r²SCAN left them after a search in PBEsol, and corrected for its size", "program": "VASP 6.6.1, with our DFT code for the band gap and the permittivities, and pydefect 0.10.1 for the correction", "known_error": "Hydrogen's levels were 0.09 eV from measured ones on average in eight semiconductors."}, "notes": ["Charges from +1 to −1 were calculated, in a supercell of 60 atoms whose images lie 10.2 Å apart. There, at one mean-value k-point, away from Γ, VASP relaxed eight defect structures with PBEsol, and then, with r²SCAN, the best at each charge that the defect held. A relaxation stops, often at its first step in the second functional, once it is predicted to gain under 4 meV more in the first or 8 meV in the second, and that gain is counted. One that runs out of steps may have up to 50 meV left. The size correction (after Kumagai and Oba) uses a static permittivity of 18.2.", "Only its likeliest places were calculated, so a lower one may have been missed. Only the nearest neighbours are listed, so longer bonds may be left out.", "The remaining notes are on the crystal's structure and ground state.", "The gap of an oxide of Zn, Cd, In or tetravalent Sn in r²SCAN is often half the real one."], "caution": "Some of these results are doubtful; see the notes after them.", "structure": {"cell": {"a": 8.291}, "sites": [["Ba", "8c", 0.25, 0.25, 0.25], ["In", "4a", 0, 0, 0], ["Sb", "4b", 0.5, 0.5, 0.5], ["O", "24e", 0.26, 0, 0]], "relaxed_in": "r²SCAN", "starting_structure": "a calculated one from the Materials Cloud three-dimensional crystals database, as copied in the data set Massive Atomic Diversity"}, "values": {"host_band_gap_eV": 2.62, "stable_charges": [1, 0], "transition_levels": [{"charges": "+1/0", "above_valence_band_eV": 2.62, "below_conduction_band_eV": 0.0, "kind": "shallow donor"}]}, "ground_state": {"method": "r²SCAN", "program": "our DFT code", "energy_above_hull_meV_per_atom": 0, "magnetic_order": "none"}, "notes_on_the_results": {"notes": ["VASP then ran HSE06 on two of the defect's structures and on the perfect cell, with the atoms held. Those are the states that were stable in r²SCAN or might become so, and the hybrid hasn't tested any other charge. The valence-band top is the perfect cell's highest level, moved by r²SCAN's step from its k-point to the true top, and the gap of 2.6 eV is HSE06's by our DFT code. These values leave out spin–orbit coupling, which hardly changes the ground state's gap.", "As the Fermi level rises through the gap, the defect's charge goes from +1 to 0. (+1/0) is shallow: no deeper state of its electron was found, and a hydrogen-like model with a calculated band mass of 0.21 free-electron masses binds it by under 0.01 eV. No negative state was found to be stable in the gap.", "Counting from the valence-band top, the study from r²SCAN's energies, in the same gap, has (+1/0) shallow, under 0.01 eV from the conduction-band bottom by a hydrogen-like model.", "At a charge of +1, it has 1 O at 0.96 Å.", "In HSE06 some of the charge is in a band at a charge of 0, so that state is left out.", "These further numbers aren't settled. A state at a charge of 0 isn't counted, since some of the charge is in a band. If it is counted, then by HSE06's own states, at +1 and 0, (+1/0) lies 0.96 eV inside the conduction band. The energy of so spread an electron depends on the cell. At its one k-point, the perfect crystal's lowest empty level lies 1.14 eV above the conduction-band bottom, and the electron gains up to 0.15 eV by exchange with itself.", "A shallow level's depth isn't the hybrid's own, since the model takes its mass and permittivity from the study in r²SCAN. HSE06 often makes so wide a gap too narrow, by a few tenths of an eV or, in the widest, by over 2 eV, so levels may lie further from one edge or both than is given, and one just inside the true gap may be missed."]}, "run_times": {"this_property": ["Our DFT code, HSE06 single point (10 atoms, 4×4×4 k-mesh): 19 s on 16 vCPUs (AMD EPYC).", "Our DFT code, r²SCAN single point with band energies (10 atoms, 5×5×5 k-mesh, bands at 4 k-points): 6 s on 4 vCPUs (AMD EPYC).", "Our DFT code, r²SCAN DFPT Γ-point phonons, permittivity and Born charges with their ground state (10 atoms, 5×5×5 k-mesh, further k-points of its own for the field's response): 25 s on 16 vCPUs (AMD EPYC).", "pydefect, finite-size charge corrections, 9 runs: 2 to 3 s each on 4 vCPUs (AMD EPYC), summing to 19 s.", "Its runs, timed or not, include those on the perfect crystal, and the semilocal search for the defect's structures."]}}